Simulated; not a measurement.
{"material": "TiAl on InAlP₂(001)", "family": "semiconductors under one contact", "design": {"semiconductor": "InAlP2", "face": "(001)", "contact": "TiAl"}, "name": "TiAl on InAlP₂(001)", "semiconductor": "InAlP2", "semiconductor_face": "(001)", "contact": "TiAl", "contact_structure": "L1₀", "contact_space_group": "P4/mmm", "spin": "none, so any magnetic order is left out", "terminating_element": null, "segregated_element": null, "method": "Periodic cells of alternating semiconductor and contact, each with two interfaces and its own orientation of the contact, which takes the strain. The learned potential PET-MAD chose each cell's endings and arrangement. Our DFT code then relaxed all but the semiconductor's middle in r²SCAN (PAW, 480 eV). A barrier joins r²SCAN's Fermi level to the bulk's HSE06 band edges through the electrostatic potential in that middle, with spin–orbit coupling in the valence edge. It and the interface energy are means of the cell's two interfaces. The interface energy is against the bulk semiconductor and the strained contact, whose strain energy is the learned potential's, at the chemical potentials given, which are in the middle of any range that is left free, and against the pure element for any added atoms. That with no reservoir has each cell at the potentials that favour it least, of those that the two crystals allow with the difference between the two mixed elements held as given. A relaxation has settled once its forces are under 0.12 eV/Å and the next step promises under 0.03 eV, or once they are under 0.35 eV/Å and two steps have gained under 0.03 eV.", "check_against_measurements": {"summary": "The calculated electron barriers were compared with 84 published values, for cleanly laid metals and a few silicides on 16 semiconductors, and their difference between two semiconductors under one contact was 0.42 eV off (root mean square), or 0.38 eV without two partly finished cases. Diamond, SiC, GaN and ZnO were then set aside, as their barriers had been 0.6 to 1.2 eV off in separate checks of changing the contact, and on the other eleven it was 0.30 eV off, against 0.58 eV for predicting none, with barriers that were 0.16 eV too low on average, and nearly 0.4 eV on ZnS, ZnTe and CdTe. The difference between two contacts on one III–V crystal was worse than predicting none, and so was that between two nitrides or other such compounds on Si or Ge. On Ge, counting a later comparison, six of the seven contacts that were calculated under 0.35 eV measure 0.49 to 0.60. The ordered alloys, InAs, GaSb, AlSb, AlP, BP, BAs, BeTe, CdSe, the polar faces of CdS, compound contacts on any of these but Si and Ge, hole barriers, interface energies and the effect of changing the face are unchecked.", "properties": {"electron barrier": {"bar": "missed, with an error in a change of 0.42 eV, against a bar of 0.40 and 1.50 for predicting no change, once two partly finished cases are counted", "least_change_taken_as_resolved": "0.45 eV"}}, "failed": {"a barrier's change between two contacts on one III–V crystal": "an error in a change of 0.22 eV, against a bar of 0.40 and 0.17 for predicting no change", "a barrier's change between two nitrides or other such compounds on Si or Ge": "an error in a change of 0.36 eV, against a bar of 0.40 and 0.26 for predicting no change"}}, "notes": ["every interface is clean and at 0 K; the search lets the outer 3 to 4 Å of each crystal mix, which for a reactive metal can take up most or all of the contact, as that may be only 11 Å thick", "the search is short and can miss the lowest arrangement, and the barriers have no image lowering or band bending", "the k-mesh is shifted to leave out the zone's centre, so states at a band's very edge aren't sampled; a negative barrier means that the Fermi level lies in the band, and its size is rough", "VASP supplied the band edges' small steps from the k-mesh to the true extrema, and the spin–orbit shift", "the two mixed elements' chemical potentials differ as the energies of formation of InP and AlP do, or as nearly as the contact allows", "InAlP₂ is an ordered crystal, which stands for the alloy with equal parts"], "caution": "Some of these results are doubtful; see the notes after them.", "electron_barrier_eV": 1.0, "hole_barrier_eV": 1.23, "hse06_band_gap_eV": 2.23, "interface_energy_J_per_m2": -0.13, "interface_energy_with_no_reservoir_J_per_m2": 0.01, "values_are": "means over the cells", "cells_without_a_result": 0, "barrier_standard_error_eV": 0.28, "barrier_standard_error_is": "from these cells' scatter", "chemical_potentials_against_the_elements_eV": {"In": -0.08, "Al": -0.82, "P": -0.64, "Ti": -0.08}, "cells": [{"contact_face": "(001)", "contact_strains_percent": [0.9, 0.9], "area_angstrom2": 64.4, "formula": "Al40In16P38Ti34", "electron_barrier_eV": 0.72, "hole_barrier_eV": 1.51, "interface_energy_J_per_m2": -0.31, "rough_electron_barriers_at_the_semiconductors_upper_and_lower_faces_from_the_field_in_its_middle_eV": [0.78, 0.66], "k_mesh": [4, 4, 1], "largest_force_eV_per_angstrom": 0.097, "relaxation_settled": true, "thickest_mixed_layer_angstrom": 1.4, "contact_atoms": 58, "contact_atoms_over_3.6_angstrom_from_the_semiconductors": 38, "structure_from_the_learned_potential": {"lattice_angstrom": [[8.024, 0.0, 0.0], [0.0, 8.024, 0.0], [-2.097, 1.924, 38.417]], "species": ["Al", "Al", "Al", "Al", "Al", "Al", "Al", "Al", "Ti", "Ti", "Ti", "Ti", "Ti", "Ti", "Ti", "Ti", "P", "P", "P", "P", "P", "Ti", "In", "In", "In", "In", "P", "P", "P", "P", "Al", "Al", "Al", "Al", "P", "P", "P", "P", "In", "In", "In", "In", "P", "P", "P", "P", "Al", "Al", "Al", "Al", "P", "P", "P", "P", "In", "In", "In", "In", "P", "P", "P", "P", "Al", "Al", "Al", "Al", "P", "P", "P", "P", "In", "In", "In", "In", "P", "P", "P", "P", "Al", "Al", "Al", "Al", "Ti", "P", "P", "P", "P", "P", "Ti", "Ti", "Ti", "Ti", "Ti", "Ti", "Ti", "Ti", "Al", "Al", "Al", "Al", "Al", "Al", "Al", "Al", "Ti", "Ti", "Ti", "Ti", "Ti", "Ti", "Ti", "Ti", "Al", "Al", "Al", "Al", "Al", "Al", "Al", "Al", "Ti", "Ti", "Ti", "Ti", "Ti", "Ti", "Ti", "Ti"], "cartesian_positions_angstrom": [[4.097, 2.007, -15.236], [0.094, 2.009, -15.154], [6.143, 7.968, -15.142], [6.142, 4.07, -15.138], [2.058, 7.977, -15.135], [2.059, 4.06, -15.134], [4.111, 6.017, -15.12], [0.083, 6.019, -14.983], [6.035, 2.006, -13.269], [4.116, 0.081, -13.246], [4.114, 3.926, -13.243], [2.162, 2.003, -13.254], [0.045, 0.207, -13.015], [0.05, 3.808, -13.01], [2.299, 6.016, -12.956], [5.896, 6.012, -12.902], [0.088, 6.022, -12.314], [2.423, 3.875, -11.442], [2.43, 0.135, -11.442], [5.852, 3.74, -11.426], [5.854, 0.279, -11.426], [3.984, 2.006, -10.908], [0.548, 2.0, -10.802], [5.97, 6.023, -9.93], [2.074, 6.019, -9.872], [5.984, 2.017, -9.085], [0.001, 6.024, -8.393], [3.627, 2.009, -8.322], [4.034, 6.021, -8.275], [0.262, 2.012, -8.252], [3.974, 0.026, -7.009], [3.973, 3.995, -7.009], [0.041, 7.974, -7.0], [0.041, 4.076, -7.001], [6.023, 0.008, -5.741], [6.023, 4.004, -5.742], [2.007, -0.019, -5.675], [2.007, 4.031, -5.675], [6.018, 6.018, -4.14], [6.018, 2.006, -4.14], [2.006, 6.018, -4.14], [2.006, 2.006, -4.14], [0.0, 6.018, -2.588], [0.0, 2.006, -2.588], [4.012, 6.018, -2.588], [4.012, 2.006, -2.588], [0.0, 0.0, -1.294], [8.024, 4.012, -1.294], [4.012, 8.024, -1.294], [4.012, 4.012, -1.294], [6.018, 0.0, 0.0], [6.018, 4.012, 0.0], [2.006, 0.0, 0.0], [2.006, 4.012, 0.0], [6.018, 6.018, 1.552], [6.018, 2.006, 1.552], [2.006, 6.018, 1.552], [2.006, 2.006, 1.552], [0.0, 6.018, 3.104], [0.0, 2.006, 3.104], [4.012, 6.018, 3.104], [4.012, 2.006, 3.104], [0.0, 0.0, 4.398], [8.024, 4.012, 4.398], [4.012, 8.024, 4.398], [4.012, 4.012, 4.398], [6.032, -0.019, 5.695], [6.028, 4.029, 5.708], [1.992, -0.019, 5.695], [1.996, 4.029, 5.708], [1.955, 2.0, 7.216], [6.059, 2.0, 7.216], [6.089, 6.03, 7.282], [1.93, 6.03, 7.282], [4.007, 1.831, 8.643], [4.01, 6.038, 8.772], [8.019, 1.963, 8.829], [8.022, 5.974, 8.951], [4.01, 3.931, 9.68], [8.022, 8.023, 10.197], [8.021, 3.916, 10.208], [4.011, 6.616, 11.041], [4.012, 1.721, 11.061], [5.81, 3.681, 11.436], [2.208, 3.68, 11.437], [2.114, 0.148, 11.503], [5.904, 0.145, 11.505], [8.02, 5.909, 12.392], [0.001, 3.716, 13.05], [8.026, 0.083, 13.089], [2.214, 5.926, 13.103], [5.806, 5.924, 13.103], [4.011, 3.888, 13.27], [2.096, 1.926, 13.292], [5.928, 1.925, 13.294], [4.011, -0.006, 13.354], [8.022, 5.925, 15.068], [8.024, 1.928, 15.202], [1.971, 3.961, 15.211], [6.05, 3.96, 15.209], [4.01, 5.932, 15.238], [1.959, 7.913, 15.229], [6.062, 7.913, 15.228], [4.011, 1.948, 15.305], [1.988, 1.93, 17.236], [8.024, 7.927, 17.231], [1.986, 5.931, 17.227], [8.023, 3.944, 17.234], [6.036, 1.93, 17.232], [4.012, 7.931, 17.233], [6.039, 5.931, 17.223], [4.013, 3.944, 17.245], [4.012, 1.927, 19.248], [2.004, 7.942, 19.246], [4.012, 5.936, 19.248], [2.004, 3.932, 19.255], [8.023, 1.926, 19.252], [6.019, 7.942, 19.238], [8.023, 5.937, 19.259], [6.019, 3.932, 19.254], [2.009, 1.902, 21.268], [8.008, 7.942, 21.269], [2.009, 5.957, 21.272], [8.009, 3.93, 21.27], [6.016, 1.9, 21.275], [4.029, 7.941, 21.252], [6.016, 5.96, 21.279], [4.027, 3.931, 21.265]]}, "structure_relaxed_in_r2scan": {"lattice_angstrom": [[8.024, 0.0, 0.0], [0.0, 8.024, 0.0], [-2.09, 1.92, 38.426]], "species": ["Al", "Al", "Al", "Al", "Al", "Al", "Al", "Al", "Ti", "Ti", "Ti", "Ti", "Ti", "Ti", "Ti", "Ti", "P", "P", "P", "P", "P", "Ti", "In", "In", "In", "In", "P", "P", "P", "P", "Al", "Al", "Al", "Al", "P", "P", "P", "P", "In", "In", "In", "In", "P", "P", "P", "P", "Al", "Al", "Al", "Al", "P", "P", "P", "P", "In", "In", "In", "In", "P", "P", "P", "P", "Al", "Al", "Al", "Al", "P", "P", "P", "P", "In", "In", "In", "In", "P", "P", "P", "P", "Al", "Al", "Al", "Al", "Ti", "P", "P", "P", "P", "P", "Ti", "Ti", "Ti", "Ti", "Ti", "Ti", "Ti", "Ti", "Al", "Al", "Al", "Al", "Al", "Al", "Al", "Al", "Ti", "Ti", "Ti", "Ti", "Ti", "Ti", "Ti", "Ti", "Al", "Al", "Al", "Al", "Al", "Al", "Al", "Al", "Ti", "Ti", "Ti", "Ti", "Ti", "Ti", "Ti", "Ti"], "cartesian_positions_angstrom": [[4.08, 2.006, -15.222], [0.088, 2.006, -15.166], [6.131, 7.968, -15.144], [6.131, 4.069, -15.142], [2.059, 7.98, -15.133], [2.058, 4.058, -15.131], [4.1, 6.017, -15.108], [0.081, 6.017, -14.999], [6.038, 2.008, -13.286], [4.122, 0.092, -13.25], [4.118, 3.919, -13.248], [2.129, 2.004, -13.237], [0.007, 0.23, -12.994], [0.015, 3.784, -12.99], [2.318, 6.019, -12.88], [5.853, 6.016, -12.831], [0.08, 6.02, -12.349], [2.476, 3.891, -11.422], [2.483, 0.119, -11.421], [5.866, 3.742, -11.423], [5.866, 0.273, -11.424], [3.936, 2.006, -10.931], [0.649, 2.001, -10.797], [5.993, 6.021, -9.935], [2.055, 6.017, -9.88], [5.974, 2.012, -9.151], [0.006, 6.019, -8.36], [3.629, 2.008, -8.311], [4.036, 6.019, -8.289], [0.24, 2.007, -8.274], [3.98, 0.023, -7.02], [3.981, 3.991, -7.019], [0.032, 7.973, -6.999], [0.033, 4.065, -6.999], [6.02, 0.009, -5.723], [6.021, 4.003, -5.723], [2.007, -0.012, -5.672], [2.007, 4.025, -5.672], [6.018, 6.018, -4.14], [6.018, 2.006, -4.14], [2.006, 6.018, -4.14], [2.006, 2.006, -4.14], [0.0, 6.018, -2.588], [0.0, 2.006, -2.588], [4.012, 6.018, -2.588], [4.012, 2.006, -2.588], [0.0, 0.0, -1.294], [8.024, 4.012, -1.294], [4.012, 8.024, -1.294], [4.012, 4.012, -1.294], [6.018, 0.0, 0.0], [6.018, 4.012, 0.0], [2.006, 0.0, 0.0], [2.006, 4.012, 0.0], [6.018, 6.018, 1.552], [6.018, 2.006, 1.552], [2.006, 6.018, 1.552], [2.006, 2.006, 1.552], [0.0, 6.018, 3.104], [0.0, 2.006, 3.104], [4.012, 6.018, 3.104], [4.012, 2.006, 3.104], [0.0, 0.0, 4.398], [8.024, 4.012, 4.398], [4.012, 8.024, 4.398], [4.012, 4.012, 4.398], [6.03, -0.011, 5.696], [6.029, 4.029, 5.702], [1.994, -0.011, 5.696], [1.994, 4.029, 5.702], [1.949, 2.007, 7.234], [6.072, 2.007, 7.234], [6.092, 6.028, 7.282], [1.93, 6.028, 7.282], [4.011, 1.867, 8.635], [4.011, 6.012, 8.759], [8.023, 1.985, 8.857], [8.023, 5.994, 8.929], [4.011, 3.947, 9.751], [8.024, 8.034, 10.215], [8.023, 3.953, 10.23], [4.011, 6.771, 10.973], [4.013, 1.692, 11.074], [5.799, 3.68, 11.453], [2.224, 3.679, 11.454], [2.115, 0.167, 11.511], [5.909, 0.165, 11.512], [8.023, 5.894, 12.424], [0.002, 3.675, 12.982], [8.025, 0.094, 13.032], [2.244, 5.91, 13.06], [5.778, 5.912, 13.061], [4.011, 3.887, 13.311], [2.097, 1.924, 13.299], [5.927, 1.923, 13.298], [4.01, -0.036, 13.367], [8.023, 5.926, 15.091], [8.023, 1.917, 15.202], [1.966, 3.949, 15.21], [6.057, 3.948, 15.21], [4.01, 5.926, 15.248], [1.962, 7.911, 15.232], [6.063, 7.911, 15.23], [4.011, 1.932, 15.289], [1.975, 1.931, 17.22], [8.024, 7.921, 17.262], [1.978, 5.922, 17.217], [8.023, 3.943, 17.252], [6.048, 1.926, 17.219], [4.011, 7.92, 17.233], [6.047, 5.926, 17.216], [4.01, 3.942, 17.216], [4.011, 1.933, 19.242], [2.009, 7.939, 19.249], [4.011, 5.92, 19.247], [2.013, 3.926, 19.269], [8.024, 1.928, 19.259], [6.015, 7.939, 19.242], [8.024, 5.925, 19.265], [6.01, 3.926, 19.261], [2.012, 1.889, 21.292], [8.007, 7.938, 21.242], [2.01, 5.964, 21.293], [8.001, 3.927, 21.282], [6.013, 1.888, 21.293], [4.029, 7.938, 21.229], [6.015, 5.967, 21.294], [4.027, 3.926, 21.291]]}}, {"contact_face": "(100)", "contact_strains_percent": [0.9, -1.3], "area_angstrom2": 64.4, "formula": "Al40In16P37Ti30", "electron_barrier_eV": 1.28, "hole_barrier_eV": 0.95, "interface_energy_J_per_m2": 0.04, "rough_electron_barriers_at_the_semiconductors_upper_and_lower_faces_from_the_field_in_its_middle_eV": [0.84, 1.73], "k_mesh": [4, 4, 1], "largest_force_eV_per_angstrom": 0.099, "relaxation_settled": true, "thickest_mixed_layer_angstrom": 0.6, "contact_atoms": 54, "contact_atoms_over_3.6_angstrom_from_the_semiconductors": 27, "structure_from_the_learned_potential": {"lattice_angstrom": [[8.024, 0.0, 0.0], [0.0, 8.024, 0.0], [-0.059, 1.773, 37.752]], "species": ["Ti", "Ti", "Al", "Al", "Ti", "Ti", "Al", "Al", "P", "Ti", "Al", "Ti", "Ti", "Ti", "Ti", "Ti", "P", "P", "P", "In", "In", "In", "In", "P", "P", "P", "P", "Al", "Al", "Al", "Al", "P", "P", "P", "P", "In", "In", "In", "In", "P", "P", "P", "P", "Al", "Al", "Al", "Al", "P", "P", "P", "P", "In", "In", "In", "In", "P", "P", "P", "P", "Al", "Al", "Al", "Al", "P", "P", "P", "P", "In", "In", "In", "In", "P", "P", "P", "P", "Al", "Al", "Al", "Al", "P", "P", "P", "P", "Ti", "Ti", "Ti", "Ti", "Al", "Al", "Al", "P", "Ti", "Ti", "Al", "Al", "Ti", "Ti", "Al", "Al", "Al", "Al", "Al", "Al", "Ti", "Ti", "Ti", "Ti", "Al", "Al", "Al", "Al", "Ti", "Ti", "Ti", "Ti", "Al", "Al", "Al", "Al", "Ti", "Ti", "Ti", "Ti"], "cartesian_positions_angstrom": [[4.073, 0.212, -14.672], [4.07, 4.236, -14.635], [2.015, 2.196, -14.606], [6.127, 2.199, -14.606], [0.062, 0.195, -14.578], [0.064, 4.234, -14.444], [2.069, 6.259, -14.434], [6.076, 6.256, -14.435], [4.068, 2.223, -13.04], [0.061, 2.039, -12.553], [4.078, 6.18, -12.525], [0.063, 6.458, -12.491], [2.318, 3.986, -12.436], [5.814, 3.98, -12.434], [2.371, 0.405, -12.383], [5.78, 0.414, -12.384], [0.05, 4.235, -11.875], [0.068, 0.243, -11.071], [4.084, 7.964, -10.776], [2.109, 5.656, -9.939], [5.913, 5.632, -9.936], [5.989, 2.335, -9.925], [2.042, 2.334, -9.922], [8.023, 6.005, -8.388], [0.001, 2.091, -8.308], [4.015, 2.021, -8.26], [4.012, 5.966, -8.206], [0.005, 0.019, -7.091], [-0.002, 4.055, -6.989], [4.017, 8.022, -7.003], [4.009, 3.986, -6.915], [6.041, -0.001, -5.718], [6.031, 4.013, -5.667], [1.993, -0.002, -5.718], [1.988, 4.013, -5.666], [6.018, 6.018, -4.14], [6.018, 2.006, -4.14], [2.006, 6.018, -4.14], [2.006, 2.006, -4.14], [0.0, 6.018, -2.588], [0.0, 2.006, -2.588], [4.012, 6.018, -2.588], [4.012, 2.006, -2.588], [0.0, 0.0, -1.294], [8.024, 4.012, -1.294], [4.012, 8.024, -1.294], [4.012, 4.012, -1.294], [6.018, 0.0, 0.0], [6.018, 4.012, 0.0], [2.006, 0.0, 0.0], [2.006, 4.012, 0.0], [6.018, 6.018, 1.552], [6.018, 2.006, 1.552], [2.006, 6.018, 1.552], [2.006, 2.006, 1.552], [0.0, 6.018, 3.104], [0.0, 2.006, 3.104], [4.012, 6.018, 3.104], [4.012, 2.006, 3.104], [0.0, 0.0, 4.398], [8.024, 4.012, 4.398], [4.012, 8.024, 4.398], [4.012, 4.012, 4.398], [6.028, -0.007, 5.688], [6.021, 4.005, 5.709], [1.996, -0.006, 5.687], [2.003, 4.006, 5.709], [6.03, 1.987, 7.247], [1.987, 1.988, 7.246], [6.03, 6.024, 7.247], [1.986, 6.025, 7.246], [4.009, 6.048, 8.77], [4.009, 1.946, 8.77], [8.022, 1.994, 8.84], [-0.002, 6.002, 8.84], [4.009, 3.996, 9.966], [4.01, 8.009, 10.127], [-0.002, 8.01, 10.132], [8.021, 3.997, 10.176], [5.894, 3.99, 11.374], [2.123, 3.991, 11.376], [1.994, 8.005, 11.578], [6.026, 8.006, 11.58], [6.16, 5.848, 13.075], [6.161, 2.134, 13.08], [1.858, 5.851, 13.076], [1.857, 2.13, 13.079], [4.006, 3.991, 13.206], [4.007, 8.004, 13.219], [-0.005, 8.002, 13.286], [8.02, 3.993, 13.698], [4.009, 1.992, 15.08], [4.01, 5.991, 15.076], [5.993, 8.002, 15.164], [2.024, 8.002, 15.164], [-0.002, 1.94, 15.194], [-0.003, 6.043, 15.191], [2.025, 3.992, 15.24], [5.992, 3.992, 15.242], [4.01, 3.994, 17.163], [4.01, 8.0, 17.137], [-0.002, 3.994, 17.202], [-0.002, 8.0, 17.183], [2.01, 5.994, 17.18], [2.009, 1.989, 17.184], [6.012, 5.994, 17.181], [6.013, 1.99, 17.183], [2.003, 3.998, 19.168], [2.005, 7.997, 19.161], [6.02, 3.998, 19.168], [6.018, 7.997, 19.161], [0.001, 6.01, 19.18], [0.001, 1.974, 19.172], [4.013, 6.01, 19.178], [4.013, 1.976, 19.167], [0.0, 4.0, 21.187], [0.001, 7.993, 21.224], [4.012, 3.997, 21.127], [4.012, 8.0, 21.165], [6.024, 6.012, 21.173], [6.013, 1.976, 21.132], [2.003, 6.011, 21.172], [2.014, 1.976, 21.132]]}, "structure_relaxed_in_r2scan": {"lattice_angstrom": [[8.024, 0.0, 0.0], [0.0, 8.024, 0.0], [-0.063, 1.768, 37.749]], "species": ["Ti", "Ti", "Al", "Al", "Ti", "Ti", "Al", "Al", "P", "Ti", "Al", "Ti", "Ti", "Ti", "Ti", "Ti", "P", "P", "P", "In", "In", "In", "In", "P", "P", "P", "P", "Al", "Al", "Al", "Al", "P", "P", "P", "P", "In", "In", "In", "In", "P", "P", "P", "P", "Al", "Al", "Al", "Al", "P", "P", "P", "P", "In", "In", "In", "In", "P", "P", "P", "P", "Al", "Al", "Al", "Al", "P", "P", "P", "P", "In", "In", "In", "In", "P", "P", "P", "P", "Al", "Al", "Al", "Al", "P", "P", "P", "P", "Ti", "Ti", "Ti", "Ti", "Al", "Al", "Al", "P", "Ti", "Ti", "Al", "Al", "Ti", "Ti", "Al", "Al", "Al", "Al", "Al", "Al", "Ti", "Ti", "Ti", "Ti", "Al", "Al", "Al", "Al", "Ti", "Ti", "Ti", "Ti", "Al", "Al", "Al", "Al", "Ti", "Ti", "Ti", "Ti"], "cartesian_positions_angstrom": [[4.075, 0.203, -14.692], [4.072, 4.245, -14.626], [2.026, 2.203, -14.596], [6.123, 2.203, -14.597], [0.066, 0.218, -14.554], [0.066, 4.199, -14.453], [2.064, 6.259, -14.44], [6.088, 6.258, -14.438], [4.068, 2.227, -13.041], [0.065, 1.992, -12.466], [4.077, 6.177, -12.543], [0.071, 6.485, -12.486], [2.316, 3.965, -12.432], [5.816, 3.963, -12.443], [2.383, 0.384, -12.457], [5.779, 0.386, -12.462], [0.049, 4.246, -11.92], [0.081, 0.17, -10.953], [4.09, 7.955, -10.783], [2.093, 5.638, -9.936], [5.93, 5.619, -9.942], [6.0, 2.334, -9.937], [2.027, 2.345, -9.922], [8.019, 5.986, -8.385], [-0.003, 2.094, -8.306], [4.015, 2.035, -8.288], [4.012, 5.963, -8.236], [0.001, 0.01, -7.086], [-0.007, 4.051, -6.974], [4.014, 8.023, -7.014], [4.006, 3.988, -6.928], [6.035, 0.0, -5.714], [6.021, 4.015, -5.659], [1.992, -0.0, -5.715], [1.991, 4.014, -5.66], [6.018, 6.018, -4.14], [6.018, 2.006, -4.14], [2.006, 6.018, -4.14], [2.006, 2.006, -4.14], [0.0, 6.018, -2.588], [0.0, 2.006, -2.588], [4.012, 6.018, -2.588], [4.012, 2.006, -2.588], [0.0, 0.0, -1.294], [8.024, 4.012, -1.294], [4.012, 8.024, -1.294], [4.012, 4.012, -1.294], [6.018, 0.0, 0.0], [6.018, 4.012, 0.0], [2.006, 0.0, 0.0], [2.006, 4.012, 0.0], [6.018, 6.018, 1.552], [6.018, 2.006, 1.552], [2.006, 6.018, 1.552], [2.006, 2.006, 1.552], [0.0, 6.018, 3.104], [0.0, 2.006, 3.104], [4.012, 6.018, 3.104], [4.012, 2.006, 3.104], [0.0, 0.0, 4.398], [8.024, 4.012, 4.398], [4.012, 8.024, 4.398], [4.012, 4.012, 4.398], [6.029, -0.005, 5.696], [6.019, 4.008, 5.716], [1.995, -0.004, 5.696], [2.004, 4.008, 5.716], [6.038, 1.988, 7.246], [1.983, 1.988, 7.245], [6.038, 6.026, 7.247], [1.983, 6.026, 7.246], [4.011, 6.055, 8.768], [4.011, 1.947, 8.766], [8.023, 2.013, 8.847], [-0.001, 5.991, 8.848], [4.011, 4.0, 9.943], [4.011, 8.013, 10.117], [-0.001, 8.014, 10.109], [8.023, 4.001, 10.201], [5.878, 3.994, 11.364], [2.144, 3.994, 11.363], [1.982, 8.008, 11.578], [6.039, 8.008, 11.578], [6.186, 5.824, 13.09], [6.187, 2.165, 13.09], [1.834, 5.823, 13.089], [1.833, 2.166, 13.09], [4.01, 3.994, 13.201], [4.01, 8.006, 13.243], [-0.002, 8.004, 13.308], [8.022, 3.993, 13.708], [4.011, 2.005, 15.09], [4.011, 5.985, 15.088], [5.985, 8.004, 15.168], [2.036, 8.004, 15.168], [-0.001, 1.908, 15.214], [-0.001, 6.078, 15.211], [2.011, 3.993, 15.255], [6.011, 3.993, 15.255], [4.011, 3.995, 17.19], [4.011, 8.004, 17.144], [-0.001, 3.996, 17.224], [-0.001, 8.003, 17.204], [2.002, 6.002, 17.185], [2.003, 1.986, 17.189], [6.02, 6.002, 17.185], [6.02, 1.986, 17.189], [2.004, 4.0, 19.176], [2.01, 7.999, 19.177], [6.019, 4.0, 19.177], [6.013, 7.999, 19.178], [-0.0, 6.025, 19.184], [-0.0, 1.965, 19.174], [4.012, 6.021, 19.196], [4.012, 1.963, 19.187], [0.0, 4.004, 21.176], [0.001, 7.991, 21.236], [4.012, 4.002, 21.133], [4.012, 7.998, 21.167], [6.025, 6.017, 21.183], [6.022, 1.972, 21.142], [2.0, 6.017, 21.181], [2.003, 1.972, 21.14]]}}], "notes_on_the_results": {"notes": ["a negative interface energy may mean that the two crystals gain by reacting, or may come from where a free chemical potential was put in its range. The barrier is that of the arrangements found, and another search could give a different one", "the search could add or remove atoms at the chemical potentials given, as if from a reservoir, and the interface energy includes what that gained; had the two crystals been their only source, with pure elements left over or the alloy's proportions shifted, the same cells would give 0.01 J/m², or less if those elements reacted in turn", "along (001) this ordered alloy is a stack of pure planes, and the search tried only three of each face's four endings, so which parent compound's layer meets the contact, and a surplus of up to a plane, may come from that limit or from only a slight preference"]}, "run_times": ["structure search with the learned potential PET-MAD, 6 runs (90 to 151 atoms): 581 to 1,020 s each on 16 vCPUs (AMD EPYC).", "r²SCAN relaxation in our DFT code, 2 runs (123 to 128 atoms): 71 to 85 s each on 16 vCPUs (AMD EPYC, Intel Xeon).", "r²SCAN single point in our DFT code (128 atoms): 482 s on 16 vCPUs (AMD EPYC).", "r²SCAN single point in our DFT code (123 atoms): 118 s on 16 vCPUs (Intel Xeon)."]}